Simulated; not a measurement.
{"formula": "Ba8Ca", "space_group": "I4/mmm", "property": "plasma frequency and Fermi velocity", "method": {"name": "r²SCAN", "program": "The DFT code and BoltzTraP2 26.3.1", "known_error": "In our tests on 28 metals, its plasma frequencies missed the measured ones by 13% in the median and were mostly too high, most of all in the magnets Fe and FeSn, at 1.7 and 2.6 times the measured."}, "notes": ["BoltzTraP2 interpolated the bands from 5280 irreducible k-points. The sums over the Fermi surface are at 300 K, without spin–orbit coupling. The plasma frequency is Drude's, unscreened. All electrons are taken to have one mean free path λ, which isn't calculated. Correlations that make electrons heavier are left out.", "These are the figures of the magnetic order that is given, and can change much with that order."], "caution": "The crystal's structure or ground state is in some doubt; see the notes after the results.", "values": {"plasma_frequency_eV": 1.51, "rms_fermi_velocity_1e5_m_per_s": 2.26, "resistivity_times_mean_free_path_1e-16_ohm_m2": 52.7, "lowest_plasma_frequency_eV": 1.46, "highest_plasma_frequency_eV": 1.62, "resistivity_times_mean_free_path_along_best_axis_1e-16_ohm_m2": 42.2, "resistivity_times_mean_free_path_along_worst_axis_1e-16_ohm_m2": 60.2}, "structure": {"cell": {"a": 13.39, "c": 6.421}, "sites": [["Ba", "8h", 0.3367, 0.3367, 0], ["Ba", "8i", 0.3283, 0, 0], ["Ca", "2a", 0, 0, 0]], "relaxed_in": "r²SCAN", "starting_structure": "a calculated one from the Alexandria database"}, "ground_state": {"method": "r²SCAN", "program": "dft", "energy_above_hull_meV_per_atom": 14, "magnetic_order": "ferromagnetic", "kind_of_order_is_decided_in_this_method": false}, "notes_on_the_results": {"notes": ["The plasma frequency is 1.46 eV in the ab plane and 1.62 along c, with a root mean square of 1.51.", "The resistivity times λ is 60.2 × 10⁻¹⁶ Ω m² in the ab plane and 42.2 along c, with a harmonic mean of 52.7.", "The mean plasma frequency is 1.27 eV for the majority spin and 0.81 eV for the minority spin, which add in squares. In these sums the two spins have 0.88 and 0.21 states per eV and atom, with root-mean-square velocities of 2.12 and 2.75 × 10⁵ m/s. With one relaxation time, the current's spin polarisation is 42%, in favour of the majority spin.", "The remaining notes are on the crystal's structure and ground state.", "The magnetic order is undecided, since a rougher run with opposed spins, which are slight within the atomic spheres, ended near or below parallel spins and wasn't followed up. DFT often gives a metal weak moments that the real one lacks, so this one's may not be real."]}, "run_times": {"this_property": ["r²SCAN single point with band energies, 18 runs (9 atoms, 160 k-points, spin-polarised): from 36 s (bands at 26 k-points) to 2.1 min (bands at 1,056 k-points) on 16 vCPUs (AMD EPYC), summing to 27 min.", "BoltzTraP2, band interpolation and Boltzmann transport, 6 runs (9 atoms, 20 bands): from 3 s (26 irreducible k-points) to 25 s (1,851 irreducible k-points) on 4 vCPUs (AMD EPYC), summing to 53 s.", "BoltzTraP2, band interpolation and Boltzmann transport (9 atoms, 20 bands, 5,280 irreducible k-points): 2.8 min on 32 vCPUs (AMD EPYC).", "Together these used 8.7 vCPU-hours."]}}